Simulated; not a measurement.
{"property": "core-level binding energies and their shifts (XPS)", "molecule": "HfCl4", "molecule_name": "hafnium tetrachloride", "structure_from": "One conformer of a single free molecule, which r²SCAN+rVV10 in our DFT code relaxed from the learned potential OrbMol's. Some such vapours are largely dimers, and some of these compounds may never have been made.", "series": ["Core levels of compounds of Hf, as free molecules, changing the ligands", "Core levels of the compounds MCl4, as free molecules, changing the central atom M"], "definition": "A binding energy is the energy that takes one electron out of that atom's core shell, with the other electrons relaxed and the nuclei held, as in the main line of an X-ray photoelectron spectrum (XPS). It counts from the vacuum level. A shift is this line less the other, so that a positive one is a higher binding energy. Its initial-state part is the change in the depth of the shell's Kohn–Sham level without a hole, and its final-state part is the rest, which is negative where the hole is better screened. Satellites, multiplets and vibrations are left out.", "method": "Plane-wave PAW DFT in VASP 6.6.1, in r²SCAN, HSE06, RPBE and PBEsol, all on that one structure, with a cutoff of 450 eV, real-space projectors, Gaussian smearing of 0.05 eV and a cube 14 Å wide, with the Coulomb kernel cut off. The PAW files are Hf_sv_GW and Cl_GW. Each energy is the difference of two self-consistent total energies, with and without the hole (ΔSCF). The hole is spherical and has no spin, and the rest of the core is frozen. The runs have no spin. The electron leaves the molecule. With a hole the bands' fillings are held, with few or no empty bands, so VASP's warnings of too few bands and of their order are expected. The energy is minimised until a step gains under 3 meV, or for at most 40 steps (twice, if those still gain over 30), in PBEsol from the ground state's orbitals, and then in each other functional from the last one's. That aims at the state which grows out of the ground state, though where the hole pulls an empty level down, electrons can drift into it. Charges are Bader's, from critic2, and count the hole's own. They're only a rough guide to a shift, since a hole makes its atom's basin swell, and the border between two atoms of one element moves easily.", "scale": "The calculation gives only differences, so each functional is made to match one measured line of each element, which no shift depends on: Hf 4f7/2 at 14.2 eV from the Fermi level in hafnium (as given by the X-Ray Data Booklet), with HSE06 made to match r²SCAN on HfCl4 gas instead; Cl 2p3/2 at 207.39 eV in HCl gas (as given by Beach, 1985). ", "known_errors": "Our lab check was on free molecules. r²SCAN missed 90 measured shifts between two gases or two atoms of one by 0.14 eV on average, or 7% of their mean size (HSE06 by 0.16 eV, RPBE by 0.21 eV and PBEsol by 0.17 eV), and by 0.8 at most, and had the right sign in 86 of the 86 of 0.2 eV or more. That met our own marks. It didn't cover all of this molecule's elements. A transition metal's own line in a compound is less sure: r²SCAN missed 6 measured shifts of Ti, Cr, Fe and Co between gases by 0.45 eV on average, or 18% (HSE06 by 0.30 eV). The scale of Hf is set in a metallic crystal, and carries over to other materials less well. On such scales r²SCAN's binding energies of gases were off from measurements by -0.1 to +0.1 eV for Sn, -1.2 to -0.3 eV for Ti, -1.1 to -0.3 eV for Cr, +0.3 to +0.4 eV for Fe and +0.2 to +0.9 eV for Co (at most 0.3%), and no other element was tested. A distance between such a line and another element's has that error too, and shifts between like compounds should be surer. On the molecules by which we chose the PAW files, r²SCAN's shifts differed on average from those of all-electron PySCF, whose whole core relaxes, by 0.04 eV for Hf (2%; 3 molecules; 0.25 eV in the final-state part alone) and 0.09 eV for Cl (3%; 7 molecules; 0.03 eV in the final-state part alone). A line also depends on its structure: bonds 0.02 Å shorter moved one molecule's Hf 4f by 0.22 eV.", "second_code": "PySCF repeated the shifts on the same structures, also with a spherical hole that has no spin, but always in the line's own shell, and with the whole core relaxed. Its r²SCAN has all electrons, scalar relativity (X2C), and Dyall's triple-zeta basis, with its core functions on the hole's atom. That missed 84 of our check's measured shifts by 0.14 eV on average, or 7%, where VASP's r²SCAN missed them by 0.13.", "lines": [{"line": "Hf 4f7/2", "atom": "Hf1", "which_is": "Hf bonded to 4 Cl", "atoms_like_it_with_itself": 1, "bond_lengths_ang": {"Cl": [2.3, 2.3, 2.3, 2.3]}, "binding_energy_eV": {"r²SCAN": 24.27, "HSE06": 24.27, "RPBE": 23.91, "PBEsol": 23.89}, "in_r²SCAN": {"bader_charge_without_and_with_the_hole_e": [2.32, 2.32]}}, {"line": "Cl 2p3/2", "atom": "Cl2", "which_is": "Cl bonded to Hf", "atoms_like_it_with_itself": 4, "bond_lengths_ang": {"Hf": [2.3]}, "binding_energy_eV": {"r²SCAN": 206.13, "HSE06": 206.15, "RPBE": 206.03, "PBEsol": 206.14}, "shifts": [{"from": "free HCl's Cl bonded to H", "eV": {"r²SCAN": -1.26, "HSE06": -1.24, "RPBE": -1.36, "PBEsol": -1.25}, "initial-state_part_in_r²SCAN_eV": 0.16, "final-state_part_in_r²SCAN_eV": -1.42}], "that_shift_in_PySCF": {"eV": {"r²SCAN": -1.22}}, "in_r²SCAN": {"bader_charge_without_and_with_the_hole_e": [-0.58, 0.13]}}], "agreement_of_the_functionals": {"shifts_whose_sign_they_agree_on": 1, "shifts_whose_sign_they_disagree_on": 0, "their_mean_span": "0.12 eV, or 10% of the shifts' mean size"}, "structure": {"about": "In Å. The atoms with lines are numbered.", "atoms": ["Hf1 0.00 0.00 0.00", "Cl2 -0.58 2.20 0.36", "Cl -1.55 -0.98 -1.38", "Cl 2.08 -0.10 -0.98", "Cl 0.05 -1.12 2.01"]}, "run_times": ["a molecule's ground state and core hole in PySCF, in r²SCAN, 2 runs (5 atoms): 85 to 125 s each on 16 vCPUs (Intel Xeon)."]}